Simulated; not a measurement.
{"formula": "LaMg2NbN4", "space_group": "Pmn2_1", "property": "surface energy and band edges", "of": {"face": "(0 0 1)", "terminations": ["half a plane of N, with 2 N at 0.10 Å beneath it as cut", "half a plane of N, with Mg2Nb at 1.96 Å beneath it as cut"]}, "method": {"name": "r²SCAN on a slab", "program": "dft"}, "notes": ["The cut leaves half of one plane on each side, and a face that ends in a whole plane can have very different values.", "The cut breaks 6.8 Mg–N (2.09 to 2.12 Å), 5.7 La–N (2.42 to 2.92 Å) and 1.1 Nb–N (1.94 Å) bonds per nm², for the two new faces together.", "The slab's two sides differ, so its energy and stress are their means, and any pair of numbers is in the order of the terminations.", "The slab is bare and stoichiometric. A learned potential (PET-OMat) chose its cut.", "The remaining notes are on the crystal's structure and ground state.", "The gap in r²SCAN is typically 20 to 30% too narrow, by our tests."], "caution": "Some of these results are doubtful; see the notes after them.", "structure": {"cell": {"a": 7.4, "b": 5.938, "c": 5.465}, "sites": [["La", "2a", 0, 0.1776, 0], ["Mg", "4b", 0.2493, 0.3316, 0.4846], ["Nb", "2a", 0, 0.8056, 0.4797], ["N", "2a", 0, 0.1352, 0.5322], ["N", "2a", 0, 0.786, 0.1245], ["N", "4b", 0.2162, 0.6608, 0.6055]], "relaxed_in": "r²SCAN", "starting_structure": "a calculated one from the Alexandria database", "slab": {"atoms": 96, "thickness_A": 16.4, "surface_cell": {"a": 7.4, "b": 11.88, "gamma": 90.0}}}, "values": {"mean_surface_energy_J_per_m2": null, "ionisation_energy_eV": null, "electron_affinity_eV": null}, "ground_state": {"method": "r²SCAN", "program": "dft", "energy_above_hull_meV_per_atom": 10, "magnetic_order": "none"}, "notes_on_the_results": {"notes": ["As cut, the slab has an electric field inside, from a polar cut or from charge that passes between its sides, and it wasn't relaxed. Another termination of this face needn't have one. Such a field tilts a slab's levels, and makes its energy depend on its thickness. So its figures are unreliable, and none is given as a value."], "on_the_method": {"known_error": "None applies, since it gives no value."}}, "run_times": {"this_property": ["The learned potential PET-OMat, first guess at the structure, which DFT may not use (16 atoms): 15 s on 4 vCPUs (AMD EPYC).", "The learned potential PET-OMat, screening and relaxations of candidate slabs, 4 runs (at most 128 atoms): from 65 s (1 face) to 7.2 min (13 faces) on 16 vCPUs, summing to 13 min.", "r²SCAN relaxation in a fixed cell, 6 runs (cell with vacuum): from 18 s (32 atoms, 9 k-points, 5 steps) to 2.5 min (144 atoms, 5 k-points, 6 steps) on 16 vCPUs (AMD EPYC), summing to 5.3 min.", "r²SCAN single point, 7 runs: from 14 s (16 atoms, 60 k-points) to 42 s (16 atoms, 240 k-points) on 4 vCPUs (AMD EPYC), summing to 2.8 min.", "r²SCAN single point, 13 runs: from 14 s (48 atoms, 6 k-points, cell with vacuum) to 4.8 min (96 atoms, 40 k-points, cell with vacuum) on 16 vCPUs (AMD EPYC), summing to 17 min.", "r²SCAN single point with band energies, 3 runs (12 k-points, cell with vacuum): from 53 s (48 atoms, bands at 22 k-points) to 6.5 min (144 atoms, bands at 13 k-points) on 16 vCPUs (AMD EPYC), summing to 9.3 min.", "r²SCAN single point with band energies, 2 runs (16 atoms, bands at 1 k-point): 12 s (36 k-points) and 15 s (54 k-points) on 4 vCPUs (AMD EPYC).", "HSE06 single point with band energies (16 atoms, 54 k-points, bands at 2 k-points): 25 s on 16 vCPUs (AMD EPYC).", "HSE06 single point, 3 runs (cell with vacuum): from 44 s (32 atoms, 6 k-points) to 5.3 min (96 atoms, 3 k-points) on 16 vCPUs (AMD EPYC), summing to 7.3 min.", "Together these used 14 vCPU-hours.", "These runs were for 5 cuts of its faces together."]}}